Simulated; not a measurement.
{"film": "amorphous InGaZnO₄", "defect": "an oxygen vacancy", "method": "Plane-wave PAW DFT in VASP 6.6.1, with the potentials In_d, Ga_d_GW, Zn, O and H, at 450 eV, in a periodic amorphous cell of about 72 metal atoms, made self-consistent at the one k-point (¼, ¼, ¼). Each run begins with a rough one in PBEsol, which in a charged cell gives a BRMIX warning, as it starts from neutral atoms. Every run is a single point at a structure that r²SCAN relaxed in our DFT code, in a cell that a learned potential had quenched. A defect's structure is a minimum from a search about one site. It needn't be the lowest there, nor its charge the stable one. The cell has one defect for about 100 O, and a uniform background cancels any charge. Its O are matched to the perfect film's by the least movement, which also names any vacant site, and a distance from the defect is from the nearest of that site and its H. r²SCAN and LAK are meta-GGAs, and HSE06 is a screened hybrid. A hyperfine coupling, as ESR or ENDOR sees it, is between the cell's one unpaired electron and a nucleus, with the atoms at rest, scalar relativity and no spin–orbit coupling. It has an isotropic (Fermi contact) part and a dipolar one, and its principal values include both. The core's polarisation is included for O, and left out for the metals. The nuclear g-factors are 5.586 for ¹H, −0.758 for ¹⁷O, 1.231 for ¹¹⁵In, 1.344 for ⁶⁹Ga and 0.350 for ⁶⁷Zn, from PySCF's table. An atom's spin is that within its own sphere, so the atoms' spins add up to less than one, and H's small sphere holds only about 37% of a neutral H atom's. The spread is the share of the atoms over which the spin lies, by the participation ratio of their spins' sizes. The pattern's standard deviation is that in field of all the ESR lines together, resolved splittings included, from the couplings of all the cell's In, Ga and H, taken as those isotopes, over all directions, at a g of 2 and in a much greater field. It isn't one line's width, and where one nucleus gives most of it, ESR may see separate lines. In, Ga and Zn count as bonded to O within 2.65, 2.35 and 2.5 Å, and to H within 2.45, 2.2 and 2.25, and H to O within 1.3.", "film's_making": "The film is modelled by 8 cubic, periodic and stoichiometric cells of 168 atoms, with no surface and no hydrogen of their own. A learned potential cooled each from a melt, at 10 K/ps from 1,900 to 700 K, at no pressure. r²SCAN relaxed the cells to zero pressure, though a cube keeps a shear stress of about 1 GPa, and aged them: it put a vacancy (neutral, and +2) or a proton at each O, or a hydride beside each metal atom, relaxed, undid that and relaxed again, and kept any form that was over 0.04 eV lower with no O–O or metal–metal bond. A wider search can still find lower ones. A sputtered or ALD film isn't made so, and its structure may differ.", "known_errors": "Such a form is almost never the stable one, and many sites have none. Of about 2,100, 99% lay over the mean of the two neighbouring charges in HSE06, and a neutral H atom by 1.7 to 3.2 eV. In eight small radicals in r²SCAN, each element's largest principal values were on average within 3% of those of PySCF with all electrons. In another, whose spin lies in a p orbital of O, r²SCAN's isotropic part there was 50% too large, and HSE06's 4%. At a Zn with spin in its d shell, the core's term that is left out can exceed the isotropic coupling. In six defects' cells in r²SCAN, four k-points moved the largest isotropic coupling by at most 3%, though in three the gap closed, so a larger cell, which wasn't tried, might not hold the electron so. LAK's and HSE06's values are at r²SCAN's structure, and would differ at their own. No second code has repeated a film.", "lab_check": "Against the largest principal values at ten nuclei, of interstitial Zn in ZnSe, H in CaF₂, muonium in MgO and the radicals ZnH, GaO and InO, HSE06's median miss was 5%, with eight within 30%, which passes our bars of 15% and three quarters. r²SCAN's was 5%, and LAK's 6%. But the only Ga and In among them, in GaO and InO, were 46 and 68% too small in HSE06, 30 and 44% in r²SCAN, and 10 and 12% in LAK. We found no measured coupling of a vacancy, or in a film.", "series": "Hyperfine couplings: oxygen vacancies in amorphous InGaZnO₄", "cell": {"name": "cell 1, site 94", "atoms_with_no_defect": "In24 Ga24 Zn24 O96", "side_Å": 12.93, "film's_density_g/cm³": 5.84}, "charge": "+1", "metals_about_the_vacant_site_in_the_perfect_film": "In3", "atoms_within_4_Å_of_the_defect_or_described_below,_by_their_numbers_in_this_cell,_xyz_in_Å": "the vacant site: 0.00 0.00 0.00; In 13: 0.14 1.81 0.69; In 17: -1.58 -0.51 -1.20; O 139: 0.09 -1.79 -1.09; In 3: 1.84 -1.16 -0.20; O 127: 0.59 0.74 2.48; O 153: 2.38 0.41 -1.51; O 166: -2.77 -0.36 0.60; O 121: 0.22 2.72 -1.22; O 162: 1.35 -2.13 1.64; Zn 51: 0.90 1.50 -2.50; O 86: -0.53 0.33 -3.04; In 2: -0.03 -1.20 2.97; O 126: -2.53 1.47 -1.36; O 76: -1.26 -2.51 2.00; O 94: -1.81 2.87 0.82; Ga 38: -2.96 1.41 1.25; O 72: 3.34 0.93 1.16; O 101: 1.42 3.17 1.52; Zn 65: -1.70 3.20 -1.25; O 136: -2.28 -2.19 -2.34; In 12: -4.91 -0.67 0.67", "about_this_form": ["In r²SCAN this form's highest filled level lies over the conduction edge or within 0.6 eV of it, so in a larger cell the band may take its electrons."], "electrons": "one more than O²⁻, OH⁻, H⁻ and H₂ need", "spin's_spread": {"r²SCAN": 0.059, "LAK": 0.053, "HSE06": 0.047}, "atom_with_the_most_spin_in_its_sphere": {"r²SCAN": "In 13", "LAK": "In 13", "HSE06": "In 13"}, "nuclei,_which_are_any_H_and_the_atoms_with_the_most_spin_or_contact_density": [{"nucleus": "¹¹⁵In of atom 13", "neighbours": "O at 2.05, 2.12, 2.14 and 2.22 Å; nearest metal Zn at 3.01 Å", "from_the_defect_Å": 1.94, "in_the_perfect_film": "O at 2.04, 2.05, 2.13, 2.16 and 2.19 Å; nearest metal Zn at 3.03 Å", "moved_from_there_Å": 0.12, "spin_in_s,_p_and_d": {"r²SCAN": "0.091 0.059 0.009", "LAK": "0.098 0.067 0.007", "HSE06": "0.109 0.060 0.011"}, "isotropic_coupling_MHz": {"r²SCAN": 2851, "LAK": 2950, "HSE06": 3091}, "principal_values_MHz": {"r²SCAN": [2786, 2791, 2977], "LAK": [2876, 2882, 3091], "HSE06": [3020, 3025, 3228]}}, {"nucleus": "¹⁷O of atom 127", "neighbours_(and_how_many_O_each_metal_has)": "Zn at 2.02 Å (4 O), In at 2.10 Å (5 O), In at 2.14 Å (4 O), In at 2.21 Å (5 O)", "from_the_defect_Å": 2.66, "in_the_perfect_film": "Zn at 1.98 Å (4 O), In at 2.09 Å (5 O), In at 2.16 Å (5 O), In at 2.16 Å (5 O)", "moved_from_there_Å": 0.16, "spin_in_s,_p_and_d": {"r²SCAN": "0.009 0.071 0.000", "LAK": "0.009 0.076 0.000", "HSE06": "0.010 0.071 0.000"}, "isotropic_coupling_MHz": {"r²SCAN": -82, "LAK": -86, "HSE06": -89}, "principal_values_MHz": {"r²SCAN": [-68, -69, -110], "LAK": [-72, -72, -113], "HSE06": [-75, -75, -118]}}, {"nucleus": "¹⁷O of atom 121", "neighbours_(and_how_many_O_each_metal_has)": "Zn at 1.90 Å (4 O), Zn at 1.94 Å (4 O), Zn at 1.98 Å (4 O), In at 2.12 Å (4 O)", "from_the_defect_Å": 2.99, "in_the_perfect_film": "Zn at 1.91 Å (4 O), Zn at 1.94 Å (4 O), Zn at 1.96 Å (4 O), In at 2.13 Å (5 O)", "moved_from_there_Å": 0.04, "spin_in_s,_p_and_d": {"r²SCAN": "0.008 0.066 0.000", "LAK": "0.008 0.069 0.000", "HSE06": "0.009 0.067 0.000"}, "isotropic_coupling_MHz": {"r²SCAN": -68.0, "LAK": -70.4, "HSE06": -72.8}, "principal_values_MHz": {"r²SCAN": [-55.0, -55.3, -93.7], "LAK": [-57.7, -57.9, -95.7], "HSE06": [-59.2, -59.4, -99.8]}}, {"nucleus": "¹¹⁵In of atom 17", "neighbours": "O at 2.12, 2.15, 2.16, 2.20 and 2.28 Å; nearest metal Ga at 3.19 Å", "from_the_defect_Å": 2.05, "in_the_perfect_film": "O at 2.06, 2.11, 2.17, 2.18 and 2.28 Å; nearest metal Ga at 3.16 Å", "moved_from_there_Å": 0.03, "spin_in_s,_p_and_d": {"r²SCAN": "0.011 0.008 0.006", "LAK": "0.010 0.007 0.006", "HSE06": "0.013 0.009 0.006"}, "isotropic_coupling_MHz": {"r²SCAN": 347, "LAK": 268, "HSE06": 351}, "principal_values_MHz": {"r²SCAN": [332, 334, 375], "LAK": [252, 254, 299], "HSE06": [335, 337, 382]}}, {"nucleus": "¹¹⁵In of atom 3", "neighbours": "O at 2.06, 2.06, 2.11 and 2.14 Å; nearest metal Ga at 3.02 Å", "from_the_defect_Å": 2.18, "in_the_perfect_film": "O at 2.04, 2.09, 2.12, 2.15 and 2.17 Å; nearest metal Ga at 3.03 Å", "moved_from_there_Å": 0.08, "spin_in_s,_p_and_d": {"r²SCAN": "0.008 0.004 0.003", "LAK": "0.006 0.003 0.004", "HSE06": "0.009 0.004 0.003"}, "isotropic_coupling_MHz": {"r²SCAN": 246, "LAK": 182, "HSE06": 262}, "principal_values_MHz": {"r²SCAN": [237, 239, 261], "LAK": [172, 175, 199], "HSE06": [252, 254, 280]}}, {"nucleus": "¹¹⁵In of atom 12", "neighbours": "O at 2.08, 2.10, 2.16, 2.20 and 2.25 Å; nearest metal Ga at 2.92 Å", "from_the_defect_Å": 5.0, "in_the_perfect_film": "O at 2.06, 2.11, 2.11, 2.21 and 2.26 Å; nearest metal Ga at 2.91 Å", "moved_from_there_Å": 0.04, "spin_in_s,_p_and_d": {"r²SCAN": "0.005 0.002 0.000", "LAK": "0.004 0.002 0.000", "HSE06": "0.004 0.002 0.000"}, "isotropic_coupling_MHz": {"r²SCAN": 140, "LAK": 118, "HSE06": 119}, "principal_values_MHz": {"r²SCAN": [138, 138, 143], "LAK": [116, 116, 122], "HSE06": [117, 118, 123]}}], "ESR_pattern's_standard_deviation_mT": {"whole": {"r²SCAN": 296.6, "LAK": 305.1, "HSE06": 320.9}, "without_the_nucleus_that_adds_most": {"r²SCAN": 48.2, "LAK": 37.0, "HSE06": 48.1}}, "run_times": ["r²SCAN single point with spin, and hyperfine couplings, in VASP (167 atoms): 1,548 s on 16 vCPUs (Intel Xeon).", "LAK single point with spin, and hyperfine couplings, in VASP (167 atoms): 1,767 s on 16 vCPUs (Intel Xeon).", "HSE06 single point with spin, and hyperfine couplings, in VASP (167 atoms): 6,248 s on 32 vCPUs (Intel Xeon)."]}